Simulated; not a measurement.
{"formula": "CaV4O6", "space_group": "P2_1/m", "property": "orbital make-up of the electronic states", "method": {"name": "r²SCAN+U (U = 1 eV on V), with Löwdin's projections of the states", "program": "our DFT code", "known_error": "In our tests on eleven compounds of Cr to Ni, VASP's U, which acts on other orbitals than our DFT code's, gave the d states 1 to 9 points more of the valence edge, in one made the lowest empty state another band's, and moved the d states' centre up by up to 0.4 eV and the anion's p down by up to 0.6 in the five where those were compared, while another choice of orbitals often changes a share by 10 to 60% of itself."}, "notes": ["Our DFT code projects the states on free atoms' orbitals, made orthogonal by Löwdin's method, and our own script averages over energy, so counts and shares are approximate.", "A shell's centre is the mean energy of the middle 80% of its filled states, over all its element's atoms, and its marks are the means around their 10% and 90% points. Its count includes its share of the bonds, so a formally empty shell has one too.", "What a shell has below the lowest energy that is counted, as in the 2s bands of N, O and F, is left out, so its count can be short.", "Energies are from the valence-band top, and states are counted down to −12 eV. A shell may have gaps between its marks, so its centre is a mean and needn't be a level. Weight in a distant band can pull a mark far out, and the centre too.", "The U lowers the filled states of the shell that it acts on and raises the empty ones, so these figures depend on its size.", "The shares of the highest filled and the lowest empty state are means over any states that are degenerate with them. Those within 0.3 eV can differ, since a flatter band nearby can outweigh that state.", "The rest of the states lies in shells that aren't named, such as most elements' outer s, or in no orbital, as between the atoms. Most metals' empty p shells aren't projected on, so their neighbours' counts and shares take in part of that weight.", "The empty d shell of Ca is projected on for the shares, and not for the counts.", "The d shell of Ca is wide enough to take in part of the neighbours' states, so its weight in the filled states can be too high.", "The remaining notes are on the crystal's structure and ground state.", "In our tests on oxides, the gap in r²SCAN with a U missed measured ones by 0.5 eV on average, and was about as often too wide as too narrow.", "r²SCAN+U can choose the wrong magnetic order, or give one to a crystal that really has none.", "With a U, an order of the d orbitals can distort a crystal far more than it really does."], "caution": "The crystal's structure or ground state is in some doubt; see the notes after the results.", "values": {"filled_shells": {"V 3d": {"electrons_per_atom": 3.4, "centre_eV": -2.49, "lower_mark_eV": -6.5, "upper_mark_eV": -0.4}, "O 2p": {"electrons_per_atom": 5.1, "centre_eV": -5.35, "lower_mark_eV": -7.1, "upper_mark_eV": -3.5}}, "shares_within_0.3_eV_of_the_valence_band_top_percent": {"V 3d": 90, "O 2p": 9, "Ca 3d": 1, "the rest": 1}, "shares_within_0.3_eV_of_the_conduction_band_bottom_percent": {"V 3d": 87, "O 2p": 12, "the rest": 1}, "shares_of_the_highest_filled_state_percent": {"V 3d": 91, "O 2p": 9}, "shares_of_the_lowest_empty_state_percent": {"V 3d": 82, "O 2p": 15, "Ca 3d": 1, "the rest": 2}}, "structure": {"cell": {"a": 3.039, "b": 15.339, "c": 5.14, "beta": 106.02}, "sites": [["Ca", "2e", 0.1485, 0.25, 0.3141], ["V", "4f", 0.0978, 0.6344, 0.1856], ["V", "4f", 0.3774, 0.5425, 0.7165], ["O", "2a", 0, 0, 0], ["O", "2e", 0.8133, 0.25, 0.6637], ["O", "4f", 0.2633, 0.0825, 0.5481], ["O", "4f", 0.4629, 0.6551, 0.9112]], "relaxed_in": "r²SCAN+U (U = 1 eV on V)", "starting_structure": "a calculated one from the Materials Project"}, "ground_state": {"method": "r²SCAN+U", "program": "our DFT code", "energy_above_hull_meV_per_atom": 17, "magnetic_order": "antiferromagnetic"}, "notes_on_the_results": {"notes": ["The remaining notes are on the crystal's structure and ground state.", "The crystal's relaxation began in space group Cmcm with 22 atoms in the primitive cell, and didn't keep that symmetry.", "The electrons with a U may settle in several states, and this is the lowest that a search found in this cell."]}, "run_times": {"this_property": ["Our DFT code, r²SCAN+U single point with density of states, 2 runs (44 atoms, 90 k-points, 440-point k-mesh for the density of states, spin-polarised): 4.2 to 5.2 min each on 16 vCPUs (AMD EPYC).", "Of these, the runs added for the analysis of the shells (methods run: r²SCAN+U) used 82 vCPU-minutes.", "Of these, the runs added for the analysis of the band edges (methods run: r²SCAN+U) used 67 vCPU-minutes.", "A calculation may also rest on runs that weren't added for it."]}}